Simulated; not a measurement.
{"formula": "Ba3Ti2VO9", "space_group": "C2/m", "property": "phonon spectrum", "method": {"name": "harmonic phonons by finite displacements in r²SCAN+U", "program": "Our DFT code for the forces and phonopy 4.13 for the interpolation, with our own scripts for the force constants and sums", "known_error": "In our tests of r²SCAN, 11 of 136 crystals with a measured structure had an imaginary mode, and in 7 crystals whose lowest mode was at 20i to 73i cm⁻¹, VASP's lay within 9 cm⁻¹ of it."}, "notes": ["The force constants are from frozen waves at 8 distinct wavevectors, on a superlattice that is at least 11 Å across.", "Its magnetic state has less symmetry than its space group, as has any distortion that comes with it, which can split modes, and where it makes two kinds of one named point, the softer is listed.", "The LO–TO splitting is from Born charges and ε∞ found by perturbation theory in our DFT code with PBEsol+U, on the crystal as relaxed in PBEsol+U, with a U of 2.4 eV on V, so the longitudinal modes and the highest frequency are less sure than the rest.", "The optical frequencies at Γ are without the shift of the longitudinal modes.", "The zone's boundary is listed only where a wave doubles the cell.", "The dispersion's lines are in the reciprocal axes of the conventional cell, and run from Γ up to the wave that doubles the primitive cell. A point with * is interpolated, which is least sure for the lowest branches, and can make a real mode imaginary. At ζ = 0 the longitudinal modes have their shift for that direction. The moments make some equivalent directions unlike. Each line is only one of those, and its indices don't say which.", "A negative frequency is an imaginary one.", "Wavevectors q are in the reciprocal axes of the conventional cell.", "The remaining notes are on the crystal's structure and ground state.", "r²SCAN+U can choose the wrong magnetic order, or give one to a crystal that really has none.", "A U can give moments to a compound with one d electron that really has none, as it does the metal SrVO₃, and VO₂, whose ions really pair.", "With a U, an order of the d orbitals can distort a crystal far more than it really does."], "caution": "Some of these results are doubtful; see the notes after them.", "structure": {"cell": {"a": 9.744, "b": 5.663, "c": 6.913, "beta": 90.57}, "sites": [["Ba", "2a", 0, 0, 0], ["Ba", "4i", 0.3329, 0, 0.3345], ["Ti", "4i", 0.3378, 0, 0.8335], ["V", "2c", 0, 0, 0.5], ["O", "2b", 0, 0.5, 0], ["O", "4e", 0.25, 0.25, 0], ["O", "4i", 0.1544, 0, 0.6586], ["O", "8j", 0.0875, 0.2549, 0.3312]], "relaxed_in": "r²SCAN+U (U = 1.4 eV on Ti and 1 eV on V)", "starting_structure": "a calculated one from the Alexandria database"}, "values": {"has_imaginary_modes": true, "most_imaginary_frequency_cm-1": -113, "most_imaginary_at": "Γ", "highest_frequency_cm-1": 759, "optical_frequencies_at_gamma_cm-1": [-113, -112, -78, 116, 118, 122, 122, 122, 125, 174, 181, 181, 221, 228, 229, 230, 234, 236, 273, 299, 310, 316, 319, 320, 345, 367, 369, 392, 402, 415, 418, 426, 440, 450, 452, 468, 480, 488, 494, 506, 729, 742], "highest_longitudinal_frequency_at_gamma_cm-1": 744, "frequencies_at_zone_boundary_cm-1": {"q = (1/2, 1/2, 1/2)": [-103, -56, 106, 108, 108, 112, 113, 114, 116, 118, 153, 189, 199, 204, 215, 232, 234, 244, 245, 263, 264, 275, 299, 305, 328, 335, 340, 356, 357, 383, 387, 396, 400, 421, 423, 442, 453, 457, 479, 506, 512, 540, 649, 712, 734], "q = (1/2, 1/2, 0)": [-56, 91, 96, 101, 107, 108, 111, 113, 113, 118, 174, 180, 213, 214, 224, 234, 237, 240, 257, 264, 274, 281, 299, 303, 316, 336, 337, 353, 354, 364, 379, 397, 413, 435, 438, 444, 467, 470, 476, 496, 509, 516, 683, 699, 729], "q = (1, 0, 1/2)": [-54, 30, 104, 107, 108, 110, 113, 113, 114, 121, 157, 176, 213, 216, 223, 235, 240, 240, 249, 257, 265, 288, 301, 306, 326, 338, 339, 347, 360, 363, 390, 400, 407, 415, 436, 440, 456, 456, 475, 489, 494, 574, 687, 700, 718], "q = (1, 0, 0)": [-43, 95, 101, 105, 105, 108, 110, 110, 111, 119, 163, 179, 213, 221, 221, 231, 239, 249, 249, 274, 278, 287, 291, 293, 313, 345, 349, 358, 363, 368, 378, 380, 428, 434, 436, 444, 452, 476, 476, 478, 515, 530, 686, 703, 733], "q = (0, 0, 1/2)": [73, 77, 79, 86, 114, 119, 135, 136, 136, 165, 168, 181, 193, 194, 194, 199, 208, 209, 216, 218, 224, 250, 278, 302, 342, 343, 345, 353, 378, 385, 398, 410, 428, 428, 430, 433, 459, 466, 479, 483, 505, 509, 692, 698, 752]}, "dispersion_cm-1": {"(ζ, 0, 0)": {"ζ = 0": [-112, -109, 0, 0, 0, 116, 118, 122, 122, 122, 125, 171, 179, 181, 218, 228, 229, 230, 234, 236, 273, 299, 303, 315, 319, 320, 345, 359, 367, 392, 402, 413, 418, 425, 440, 450, 452, 464, 476, 480, 488, 494, 666, 729, 743], "ζ = 1/2*": [47, 48, 87, 97, 108, 111, 114, 115, 120, 125, 128, 166, 191, 191, 221, 225, 241, 246, 246, 261, 264, 264, 277, 301, 324, 327, 336, 363, 364, 379, 401, 409, 415, 428, 440, 442, 455, 467, 479, 486, 495, 520, 680, 716, 734], "ζ = 1": [-43, 95, 101, 105, 105, 108, 110, 110, 111, 119, 163, 179, 213, 221, 221, 231, 239, 249, 249, 274, 278, 287, 291, 293, 313, 345, 349, 358, 363, 368, 378, 380, 428, 434, 436, 444, 452, 476, 476, 478, 515, 530, 686, 703, 733]}, "(0, ζ, 0)": {"ζ = 0": [-112, -78, 0, 0, 0, 116, 118, 122, 122, 122, 125, 174, 174, 181, 221, 226, 228, 230, 231, 236, 273, 299, 310, 316, 319, 320, 345, 367, 369, 388, 402, 415, 418, 426, 440, 446, 450, 463, 468, 488, 494, 506, 628, 729, 742], "ζ = 1/2*": [76, 79, 102, 103, 107, 107, 111, 114, 123, 124, 136, 142, 211, 227, 230, 233, 238, 248, 260, 262, 274, 288, 297, 304, 310, 326, 333, 360, 364, 372, 398, 413, 415, 417, 423, 440, 464, 471, 484, 491, 508, 511, 670, 706, 735], "ζ = 1": [-43, 95, 101, 105, 105, 108, 110, 110, 111, 119, 163, 179, 213, 221, 221, 231, 239, 249, 249, 274, 278, 287, 291, 293, 313, 345, 349, 358, 363, 368, 378, 380, 428, 434, 436, 444, 452, 476, 476, 478, 515, 530, 686, 703, 733]}, "(0, 0, ζ)": {"ζ = 0": [-112, -83, 0, 0, 0, 116, 118, 122, 122, 122, 124, 172, 178, 181, 219, 228, 229, 230, 234, 236, 273, 299, 308, 315, 319, 320, 345, 359, 367, 392, 402, 410, 418, 426, 440, 450, 452, 463, 470, 480, 494, 501, 651, 729, 743], "ζ = 1/4*": [-14, 40, 60, 72, 82, 105, 108, 115, 130, 133, 133, 175, 185, 188, 206, 207, 211, 226, 230, 251, 266, 273, 287, 304, 320, 326, 361, 366, 369, 382, 398, 413, 424, 428, 435, 437, 456, 465, 477, 480, 498, 508, 666, 718, 748], "ζ = 1/2": [73, 77, 79, 86, 114, 119, 135, 136, 136, 165, 168, 181, 193, 194, 194, 199, 208, 209, 216, 218, 224, 250, 278, 302, 342, 343, 345, 353, 378, 385, 398, 410, 428, 428, 430, 433, 459, 466, 479, 483, 505, 509, 692, 698, 752]}}, "density_of_states": {"bin_width_cm-1": 40, "percent_of_modes": [0, 3, 15, 6, 4, 10, 9, 7, 7, 7, 9, 8, 5, 2, 0, 0, 1, 3, 2], "percent_imaginary": 0.9}, "mean_frequency_cm-1": null, "zero_point_energy_meV_per_atom": null, "vibrational_entropy_J_per_K_mol_atoms": null, "isochoric_heat_capacity_J_per_K_mol_atoms": null}, "ground_state": {"method": "r²SCAN+U", "program": "our DFT code", "energy_above_hull_meV_per_atom": 29, "magnetic_order": "antiferromagnetic"}, "notes_on_the_results": {"notes": ["There are imaginary modes at 7 of the 8 wavevectors that were calculated. The lowest calculated mode is 113i cm⁻¹ at Γ. It has 55% of its kinetic energy on O, 32% on Ti and 13% on V. O moves furthest. So the crystal would distort at 0 K, unless zero-point motion prevents it. Heat can make such a structure stable, which harmonic phonons can't show.", "The sums over the modes don't count as values, since they need every mode to be real. With every imaginary mode, which is 0.9% of all, taken as a real one of the same size, the sums over the zone give a mean frequency of 309 cm⁻¹, a zero-point energy of 57.5 meV per atom, and at 298 K an entropy of 22.1 and a heat capacity of 20.3 J/(K·mol of atoms). The lowest gap in the spectrum runs from 574 to 626 cm⁻¹.", "The forces are those of its calculated antiferromagnetic order at 0 K.", "Its d or f orbitals are ordered, and how its modes split depends on which of their states the search found.", "The remaining notes are on the crystal's structure and ground state.", "The crystal's relaxation began in space group P-3m1 with 15 atoms in the primitive cell, and didn't keep that symmetry.", "The lowest calculated mixture of competing phases rests on the fitted energy of V, with which that metal's compounds are usually off by 0.1 eV for each of its atoms, and seldom by over 0.3. Alloys and other metal-rich compounds of V are left out in r²SCAN+U, and one of them might lower the mixture."]}, "run_times": {"this_property": ["Our DFT code, r²SCAN+U single point, 232 runs (spin-polarised): from 41 s (30 atoms, 96 k-points) to 3.8 min (60 atoms, 48 k-points) on 16 vCPUs, summing to 7.4 h.", "Our DFT code, PBEsol+U single point, 3 runs (30 atoms, spin-polarised): from 10 s (24 k-points) to 50 s (144 k-points) on 16 vCPUs, summing to 74 s.", "Our DFT code, PBEsol+U search for the lowest filling of the orbitals (30 atoms, 8 k-points, spin-polarised, light settings): 36 s on 4 vCPUs (AMD EPYC).", "Our DFT code, PBEsol+U relaxation, 2 runs (30 atoms, spin-polarised): 29 s (120 k-points, 2 steps) and 53 s (60 k-points, 8 steps) on 16 vCPUs (AMD EPYC).", "Our DFT code, PBEsol+U single point with band energies, 3 runs (30 atoms, 120 k-points, spin-polarised): from 22 s (bands at 15 k-points) to 62 s (bands at 217 k-points) on 16 vCPUs (AMD EPYC), summing to 2.0 min.", "Our DFT code, PBEsol+U DFPT permittivity and Born charges with their ground state (30 atoms, 120 k-points, further k-points of its own for the field's response, spin-polarised): 5.0 min on 16 vCPUs (AMD EPYC).", "phonopy, phonon spectrum and thermal properties from given force constants (15 atoms): 21 s on 4 vCPUs (Intel Xeon).", "phonopy, phonon density of states from given force constants (15 atoms): 8 s on 4 vCPUs (Intel Xeon).", "phonopy, phonon dispersion from given force constants (15 atoms): 2 s on 4 vCPUs (Intel Xeon).", "Together these used 121 vCPU-hours."]}}